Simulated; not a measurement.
{"formula": "Ti2Fe2Ni2GaAl", "space_group": "P-4m2", "property": "magnetic ground state among collinear orders", "method": {"name": "r²SCAN", "program": "dft", "known_error": "On metals of V to Ni other than oxides and halides in our tests, it told rightly whether a magnet has a net moment or is an antiferromagnet in 82 of 96, made strong magnets' net moments 14% too large on average, and gave moments to 13 of 22 that have no magnetic order. Its competing phases and elements may have used any of our builds. Put on one zero, their energies agreed within 0.13 meV per atom in nine of ten, but about one magnetic run in fifty ended in another state."}, "notes": ["The moments are spins alone, and a site's is that within a sphere whose radius is about 0.4 of its atom's shortest bond.", "r²SCAN puts the magnetic metals Cr, Fe and Co too low in energy beside many of their compounds, so one that has been made can seem unstable, most of all where that element is among its competing phases.", "Plain r²SCAN's moments in the antiferromagnetic metals that we tested were about right where the measured ones are large, but 1 to 2 μB too high where those are about 2 μB or less. Plain r²SCAN also gives moments, small or large, to many metals that have no magnetic order."], "caution": "Some of these results are doubtful; see the notes after them.", "structure": {"cell": {"a": 4.139, "c": 5.84}, "sites": [["Ti", "1a", 0, 0, 0], ["Ti", "1c", 0.5, 0.5, 0.5], ["Fe", "2g", 0, 0.5, 0.2501], ["Ni", "2g", 0, 0.5, 0.7479], ["Ga", "1b", 0.5, 0.5, 0], ["Al", "1d", 0, 0, 0.5]], "relaxed_in": "r²SCAN", "starting_structure": "a calculated one from the Open Quantum Materials Database"}, "values": {"magnetic_order": "antiferromagnetic", "kind_of_order_is_decided_in_this_method": true, "net_moment_μB_per_formula_unit": 0.0, "site_moments_μB": {"Fe": [1.61, -1.61], "Ni": [0.22, -0.22]}, "list_of_orders": [{"order": "the ground state's order (spins opposed in 2/3 of the Fe–Fe pairs at 4.13 Å and none at 5.84 Å)", "energy_meV_per_magnetic_atom": -38}, {"order": "parallel spins (1.2 μB on Fe)", "energy_meV_per_magnetic_atom": 0}, {"order": "spins opposed in 2/3 of the Fe–Fe pairs at 4.13 Å and 1/3 at 5.84 Å", "energy_meV_per_magnetic_atom": 14.5}, {"order": "spins opposed in 1/3 of the Fe–Fe pairs at 4.13 Å and 1/3 at 5.84 Å", "energy_meV_per_magnetic_atom": 22}]}, "ground_state": {"method": "r²SCAN", "program": "dft", "energy_above_hull_meV_per_atom": 27}, "notes_on_the_results": {"notes": ["By their coarse meshes of k-points, the list's energies can be several meV off.", "Spins are opposed in 2/3 of the Fe–Fe pairs at 4.14 Å and in none at 5.85 Å. The spins form alternating (001) layers, 2.9 Å apart.", "This is the lowest state found from 15 collinear starts. The list's distances and energies, per Fe, are from rougher runs with fewer k-points, on the structure relaxed from parallel spins. With the two compared states relaxed and with the full k-points, this state lies 38 meV per Fe below parallel spins. The list leaves out further states, from +65 up."]}}